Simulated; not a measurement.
{"formula": "C18H16N14O2Zn", "space_group": "P-1", "property": "effective masses", "method": {"name": "r²SCAN+rVV10 without spin–orbit coupling or phonons, as the bare bands' conductivity masses, averaged over each edge's carriers at 300 K", "program": "The DFT code and BoltzTraP2 26.3.1", "known_error": "We have no test on bands as narrow as its holes', whose masses depend strongly on the functional, and whose real carriers often hop as small polarons, while in our tests the electrons' masses of 12 semiconductors were 8% off HSE06's."}, "notes": ["A carrier's mass is the harmonic mean over directions.", "The distance to the next band is the least at one k-point, among the states within 0.1 eV of the edge.", "Values are capped at 50 mₑ. A heavier mass is only rough, and the interpolation's noise can make it far too light.", "Coordinates of k are in the reciprocal axes of the conventional cell.", "The remaining notes are on the crystal's structure and ground state.", "The gap in r²SCAN+rVV10 is typically 20 to 30% too narrow, by our tests."], "values": {"electron_mass_mₑ": 2.7, "electron_masses_by_direction_mₑ": {"at 18° from [011]": 1.1, "at 2° from a": 5.8, "at 18° from [01−1]": 43}, "electron_density_of_states_mass_mₑ": 4.8, "effective_density_of_conduction_states_at_300_K_per_cm3": 2.6e+20, "conduction_bottom_at": "zone-boundary point k = (0, 0, 0.5)", "distance_to_the_next_conduction_band_eV": 0.23, "hole_mass_mₑ": 5.1, "hole_masses_by_direction_mₑ": {"at 3° from [111]": 2.1, "at 10° from [11−1]": 11, "along [1−10]": "over 50"}, "hole_density_of_states_mass_mₑ": 9.1, "effective_density_of_valence_states_at_300_K_per_cm3": 6.9e+20, "valence_top_at": "zone-boundary point k = (0, 0.5, 0)", "distance_to_the_next_valence_band_eV": 0.11}, "structure": {"cell": {"a": 7.271, "b": 7.581, "c": 9.31, "alpha": 99.72, "beta": 96.35, "gamma": 110.29}, "sites": [["Zn", "1a", 0, 0, 0], ["C", "2i", 0.0747, 0.0737, 0.3362], ["C", "2i", 0.1166, 0.3416, 0.2793], ["C", "2i", 0.2577, 0.7154, 0.5052], ["C", "2i", 0.2728, 0.5456, 0.5329], ["C", "2i", 0.3587, 0.8871, 0.6087], ["C", "2i", 0.3827, 0.5451, 0.6649], ["C", "2i", 0.4041, 0.9262, 0.158], ["C", "2i", 0.4768, 0.8906, 0.7395], ["C", "2i", 0.484, 0.7177, 0.767], ["O", "2i", 0.1919, 0.2392, 0.9229], ["N", "2i", 0.0501, 0.1545, 0.2196], ["N", "2i", 0.1529, 0.199, 0.4633], ["N", "2i", 0.1701, 0.7025, 0.9981], ["N", "2i", 0.1792, 0.3705, 0.4255], ["N", "2i", 0.2347, 0.8898, 0.0629], ["N", "2i", 0.294, 0.6295, 0.0501], ["N", "2i", 0.4437, 0.7656, 0.1512], ["H", "2i", 0.0289, 0.9203, 0.3255], ["H", "2i", 0.1234, 0.4528, 0.2194], ["H", "2i", 0.1677, 0.7136, 0.4037], ["H", "2i", 0.2249, 0.3763, 0.9699], ["H", "2i", 0.3115, 0.2332, 0.8857], ["H", "2i", 0.3486, 1.0198, 0.5872], ["H", "2i", 0.3917, 0.4118, 0.6857], ["H", "2i", 0.4284, 0.2814, 0.131]], "relaxed_in": "r²SCAN+rVV10", "starting_structure": "a measured one from the Crystallography Open Database"}, "ground_state": {"method": "r²SCAN+rVV10", "program": "dft", "energy_above_hull_meV_per_atom": 235, "magnetic_order": "none"}, "notes_on_the_results": {"notes": ["Holes, whose edge lies at the zone-boundary point k = (0, 0.5, 0): 2.09 mₑ at 3° from [111], 10.6 at 10° from [11−1] and 93 along [1−10], with a harmonic mean of 5.14. Their density-of-states mass, with all bands and valleys, is 9.14 mₑ. At the edge's own wavevector, the next band lies 0.34 eV lower. Among the states within 0.1 eV of the edge, that vertical distance falls to about 0.11 eV."]}, "run_times": {"this_property": ["r²SCAN+rVV10 single point with band energies, 6 runs (51 atoms, 24 k-points): from 8 s (bands at 1 k-point) to 39 s (bands at 320 k-points) on 16 vCPUs (AMD EPYC), summing to 2.8 min.", "BoltzTraP2, band interpolation and Boltzmann transport (51 atoms, 4 bands, 593 irreducible k-points): 5 s on 4 vCPUs (Intel Xeon).", "Together these used 45 vCPU-minutes."]}}